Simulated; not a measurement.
{"formula": "Ti2ICl5", "space_group": "Amm2", "property": "Bader charges", "method": {"name": "r²SCAN+U+rVV10 (U = 1.4 eV on Ti), with Bader's analysis of the density", "program": "our DFT code", "known_error": "In our tests on over 100 crystals, our DFT code's and VASP's mean charges of an element differed by 0.01 e in the median, and by about 0.3 e at most, in perchlorates, where our DFT code's match a calculation with all the electrons."}, "notes": ["A Bader charge is not an oxidation state: in a salt it's usually smaller, and in an alloy it also counts how the atoms share the space.", "Our own script averages the atoms' charges, and gives any maximum of the density on a bond between two like atoms of a non-metal or metalloid to those atoms.", "The values leave out spin–orbit coupling.", "The remaining notes are on the crystal's structure and ground state.", "In our tests on five chlorides and bromides, the gap in r²SCAN with a U was up to 1.5 eV too narrow.", "r²SCAN+U+rVV10 can choose the wrong magnetic order, or give one to a crystal that really has none.", "A U can give moments to a compound with one d electron that really has none, as it does the metal SrVO₃, and VO₂, whose ions really pair."], "structure": {"cell": {"a": 5.992, "b": 10.866, "c": 6.699}, "sites": [["Ti", "4c", 0.2529, 0, 0], ["I", "2a", 0, 0, 0.3481], ["Cl", "2b", 0.5, 0, 0.7091], ["Cl", "4d", 0, 0.1523, 0.8601], ["Cl", "4e", 0.5, 0.1564, 0.1342]], "relaxed_in": "r²SCAN+U+rVV10 (U = 1.4 eV on Ti)", "starting_structure": "a calculated one from the Open Quantum Materials Database"}, "values": {"mean_charges_e": {"Ti": 1.85, "I": -0.46, "Cl": -0.65}, "mean_basin_volumes_Å3": {"Ti": 9.5, "I": 43.9, "Cl": 30.8}}, "ground_state": {"method": "r²SCAN+U+rVV10", "program": "our DFT code", "energy_above_hull_meV_per_atom": 39, "magnetic_order": "antiferromagnetic"}, "run_times": {"this_property": ["Our DFT code, r²SCAN+U+rVV10 single point with Bader charges (8 atoms, 180 k-points, spin-polarised): 21 s on 16 vCPUs (AMD EPYC)."]}}